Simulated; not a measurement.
{"formula": "Zr2Pd2InBi", "space_group": "I-42d", "property": "electronic permittivity and Born charges", "method": {"name": "HSE06 perturbation theory, with the ions held, on the structure from r²SCAN", "program": "dft", "known_error": "In our tests of HSE06 on 19 crystals without moments, the electronic permittivity was typically 2% from the measured one, and at worst 35% too low."}, "notes": ["The structure's stability wasn't tested in HSE06.", "The values leave out spin–orbit coupling.", "The remaining notes are on the crystal's structure and ground state.", "Without spin–orbit coupling, the gap in r²SCAN of a compound of Pb, Bi or Po can be far wider than the real one, as it is in PbTe and Bi₂Te₃."], "caution": "Some of these results are doubtful; see the notes after them.", "values": {"electronic_permittivity": null, "refractive_index": null, "principal_refractive_indices": null, "birefringence": null, "reflectance_below_the_gap": null, "electronic_polarisability_Å3_per_formula_unit": null, "electronic_permittivity_tensor": null, "born_charges_e": null}, "structure": {"cell": {"a": 6.414, "c": 12.87}, "sites": [["Zr", "8c", 0, 0, 0.2447], ["Pd", "8d", 0.247, 0.25, 0.125], ["In", "4a", 0, 0, 0], ["Bi", "4b", 0, 0, 0.5]], "relaxed_in": "r²SCAN", "starting_structure": "a calculated one from the Open Quantum Materials Database"}, "ground_state": {"method": "r²SCAN", "program": "dft", "energy_above_hull_meV_per_atom": 0, "magnetic_order": "none"}, "notes_on_the_results": {"notes": ["The numbers that follow are only as calculated, and are too unsure to count as results. The response to a field didn't converge with the k-points of our usual mesh, and no finer one was run.", "Electronic permittivity ε∞, with the ions held: 18.31 in the plane of a and b and 18.34 along c, with a mean of 18.32. Well below the gap and above the vibrations, the mean gives a refractive index of 4.280, and the birefringence is 0.003, with the higher index for a field along c.", "Born charges in e, as means over directions: Zr +2.80 (principal values +2.32, +2.78 and +3.30), Pd −3.37 (principal values −3.86, −3.39 and −2.85), In +0.62, Bi +0.52.", "Where the gap without exact exchange is narrow or closed, as it is here, HSE06's electronic permittivity can be far off."]}, "run_times": {"this_property": ["HSE06 single point (12 atoms, 32 k-points): 22 s on 16 vCPUs (AMD EPYC).", "HSE06 DFPT permittivity and Born charges with their ground state (12 atoms, 32 k-points): 11 min on 32 vCPUs (Intel Xeon).", "Together these used 6.1 vCPU-hours."]}}